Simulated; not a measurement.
{"formula": "YAlGeO5", "space_group": "C2/c", "property": "refractive index and optical absorption", "method": {"name": "r²SCAN by independent particles, moved to HSE06's gap, without excitons, local fields, phonons or spin–orbit coupling", "program": "dft", "known_error": "In our tests on 54 crystals with direct gaps over 1.2 eV, it missed the refractive index measured below the gap by 3% on average, while Abbe numbers were about a quarter too high, and absorption near the edge was often only half the measured."}, "notes": ["The remaining notes are on the crystal's structure and ground state.", "The gap in r²SCAN is typically 20 to 30% too narrow, by our tests."], "caution": "The crystal's structure or ground state is in some doubt; see the notes after the results.", "structure": {"cell": {"a": 6.518, "b": 8.69, "c": 6.836, "beta": 112.33}, "sites": [["Y", "4e", 0, 0.3208, 0.25], ["Al", "4a", 0, 0, 0], ["Ge", "4e", 0, 0.6771, 0.25], ["O", "4e", 0, 0.0718, 0.25], ["O", "8f", 0.1092, 0.2078, 0.6033], ["O", "8f", 0.1871, 0.4472, 0.9318]], "relaxed_in": "r²SCAN", "starting_structure": "a calculated one from the Alexandria database"}, "values": {"refractive_index_at_long_wavelengths": 1.83, "electronic_permittivity": 3.36, "refractive_index_at_589_nm": 1.85, "refractive_index_at_589_nm_by_polarisation": {"at 9° from a": 1.81, "nearly perpendicular to the ab plane": 1.85, "along b": 1.9}, "birefringence_at_long_wavelengths": 0.092, "birefringence_at_589_nm": 0.096, "abbe_number": 53, "onset_of_direct_absorption_at_1_per_μm_eV": 5.55, "onset_above_band_gap_eV": 0.26, "onset_of_direct_absorption_at_10_per_μm_eV": 6.52, "direct_absorption_at_589_nm_per_μm": 0, "efficiency_of_an_ideal_solar_cell_0.5_μm_thick_by_direct_absorption_percent": 0.0}, "ground_state": {"method": "r²SCAN", "program": "dft", "energy_above_hull_meV_per_atom": 65, "magnetic_order": "none"}, "notes_on_the_results": {"notes": ["Every transition is moved up by 1.08 eV, which makes the least direct gap 5.32 eV, as in HSE06. The band gap in HSE06 is 5.29 eV, and without phonons nothing is absorbed between the two.", "The transition across r²SCAN's least direct gap, at Γ, is forbidden or nearly so: its Kane energy 2|p|²/m is under 0.01 eV. The first transition at that point whose mean Kane energy is 1 eV or more lies 0.16 eV higher.", "Some polarisation reaches 1 per μm at 5.49 eV, and at 6.19 eV all of them do, a spread of 0.71 eV. The first polarisation lies at 43° from a and the last at 19° from c, 89° apart.", "Up to 12 eV, the mean ε₂, smoothed by 0.1 eV, has peaks of 4.2 at 8.9 eV and 3.9 at 10.2 eV.", "The onsets share the error of HSE06's gap. In our tests on crystals other than halides to which it gave 4 to 6 eV, HSE06 missed 14 measured band gaps by 0.4 eV on average, nearly always too narrow, and 28 edges of absorption by as much, either way.", "The remaining notes are on the crystal's structure and ground state.", "The crystal lies 65 meV per atom above another structure of this formula, one from the Materials Project in space group Pbam."]}, "run_times": {"this_property": ["HSE06 single point with band energies (16 atoms, 30 k-points, bands at 5 k-points): 15 s on 16 vCPUs (AMD EPYC).", "r²SCAN single point with independent-particle optics (16 atoms, 100 k-points, 111 bands, k·p interpolation between the k-points): 55 s on 4 vCPUs (AMD EPYC).", "r²SCAN single point with independent-particle optics (16 atoms, 100 k-points, 1 k-point for the optics, 36 empty bands): 18 s on 4 vCPUs (AMD EPYC).", "Together these used 8.9 vCPU-minutes."]}}